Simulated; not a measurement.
{"formula": "Ba2AuZn3Ga4", "space_group": "P-4m2", "property": "orbital make-up of the electronic states", "method": {"name": "r²SCAN, with Löwdin's projections of the states", "program": "our DFT code", "known_error": "In our tests on 61 crystals, our DFT code and VASP agreed within 0.05 eV on a centre and 1 point on a share nine times in ten, but another choice of orbitals often changes a share by 10 to 60% of itself, and typically moves a centre by 0.1 eV, or by 0.3 for an early metal's d and 0.7 for a metal's p."}, "notes": ["Our DFT code projects the states on free atoms' orbitals, made orthogonal by Löwdin's method, and our own script averages over energy, so counts and shares are approximate.", "A shell's centre is the mean energy of the middle 80% of its filled states, over all its element's atoms, and its marks are the means around their 10% and 90% points. Its count includes its share of the bonds, so a formally empty shell has one too.", "In our tests against measurement (in arXiv:1505.05245 and arXiv:2007.11150), r²SCAN put the d states of Zn and Cd 1.6 to 3.2 eV too high.", "Energies are from the Fermi level, and states are counted down to −12 eV, or −17 for Ba 5p, Zn 3d, Ga 4s and Ga 4p. A shell may have gaps between its marks, so its centre is a mean and needn't be a level. Weight in a distant band can pull a mark far out, and the centre too.", "Densities of states are of both spins, and are converged to about 5%, except beside narrow peaks and in dips. Those at the Fermi level are averaged over about 0.1 eV, so beside a steep edge they take in its tail.", "The rest of the states lies in shells that aren't named, such as most elements' outer s, or in no orbital, as between the atoms. Most metals' empty p shells aren't projected on, so their neighbours' counts and shares take in part of that weight.", "The empty d shell of Ba is projected on for the shares, and not for the counts.", "The d shell of Ba is wide enough to take in part of the neighbours' states, so its weight at the Fermi level can be too high.", "These states are calculated without spin–orbit coupling, which would split Au 5d and Ba 5p."], "values": {"filled_shells": {"Ba 5p": {"electrons_per_atom": 6.0, "centre_eV": -13.36, "lower_mark_eV": -13.5, "upper_mark_eV": -12.4}, "Au 5d": {"electrons_per_atom": 9.6, "centre_eV": -4.82, "lower_mark_eV": -5.8, "upper_mark_eV": -3.6}, "Zn 3d": {"electrons_per_atom": 10.0, "centre_eV": -7.33, "lower_mark_eV": -7.6, "upper_mark_eV": -7.0}, "Ga 4s": {"electrons_per_atom": 1.6, "centre_eV": -5.96, "lower_mark_eV": -8.4, "upper_mark_eV": -2.0}, "Ga 4p": {"electrons_per_atom": 2.8, "centre_eV": -2.34, "lower_mark_eV": -7.1, "upper_mark_eV": -0.3}}, "states_at_the_fermi_level_per_eV_per_atom": 0.47, "mean_states_per_eV_per_atom_in_ranges_from_the_fermi_level": {"−1.5 to 0 eV": 0.49, "−0.3 to 0 eV": 0.55, "0 to 0.3 eV": 0.46, "0 to 1.5 eV": 0.33}, "shares_at_the_fermi_level_percent": {"Ga 4p": 52, "Ba 5d": 28, "Ga 4s": 4, "Au 5d": 3, "Zn 3d": 1, "the rest": 12}, "states_at_the_fermi_level_per_eV_per_atom_of_its_element": {"Ba 5d": 0.67, "Au 5d": 0.13, "Zn 3d": 0.014, "Ga 4s": 0.052, "Ga 4p": 0.61}}, "structure": {"cell": {"a": 4.536, "c": 10.799}, "sites": [["Ba", "2g", 0, 0.5, 0.2495], ["Au", "1a", 0, 0, 0], ["Zn", "1b", 0.5, 0.5, 0], ["Zn", "2g", 0, 0.5, 0.6264], ["Ga", "1c", 0.5, 0.5, 0.5], ["Ga", "1d", 0, 0, 0.5], ["Ga", "2g", 0, 0.5, 0.8758]], "relaxed_in": "r²SCAN", "starting_structure": "a calculated one from the Alexandria database"}, "ground_state": {"method": "r²SCAN", "program": "our DFT code", "energy_above_hull_meV_per_atom": 61, "magnetic_order": "none"}, "notes_on_the_results": {"notes": ["Within 1.5 eV of the Fermi level the density of states, per eV and atom and averaged over about 0.1 eV, is highest (0.60) at −0.25 eV. It stays above half of that from −1.78 to +0.83 eV, which reaches beyond those 1.5 eV. Within 1.5 eV of the Fermi level it is lowest (0.18) at +1.35 eV."]}, "run_times": {"this_property": ["Our DFT code, r²SCAN single point with density of states, 2 runs (10 atoms, 256 k-points, 1,350-point k-mesh for the density of states): 36 to 38 s each on 16 vCPUs (AMD EPYC).", "Of these, the runs added for the analysis of the shells (methods run: r²SCAN) used 10 vCPU-minutes.", "Of these, the runs added for the analysis of the Fermi level (methods run: r²SCAN) used 9.6 vCPU-minutes.", "A calculation may also rest on runs that weren't added for it."]}}